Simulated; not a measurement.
{"title": "The residual resistivity of TaC (rock salt) with vacancies on sites of Ta, 12.0 for each 100 of all its sites, which is 24% of its Ta sites", "composition, at.%": {"Ta": 43.2, "C": 56.8}, "the perfect crystal": "TaC (rock salt), Fm-3m (225)", "series": ["The residual resistivity of TaC (rock salt) with vacancies on sites of Ta", "The residual resistivity of TaC (rock salt) with defects, about 12 for each 100 of all the crystal's sites", "The residual resistivity of carbides with vacancies on sites of the other element, about 12 for each 100 of all the crystal's sites"], "method": "The Kubo–Greenwood formula, summed by our own script on the levels and velocities of plane-wave PAW DFT in VASP 6.6.1, in r²SCAN, PBEsol and LDA, all on structures that PBEsol relaxed at 520 eV on 2×2×2 k-points. Each method has one self-consistent run on each cell, on 8 other inequivalent k-points, at 400 eV, with a Gaussian smearing of 0.1 eV and the PBE PAW datasets C and Ta. The runs have no spin, and no moments were tried. A periodic cell conducts perfectly by itself, so each one's conductivity, as a mean over directions, was summed with an added scattering rate η of 0.1 to 0.5 eV (a Lorentzian's half width), and fitted to 1/(ρ + aη) + cη. The result is the cells' mean ρ, and the extrapolation is our own. The atoms are at rest, so it leaves out phonons, as well as grain boundaries, surfaces, spin–orbit coupling and localisation beyond the cell.", "structures found by": "Three supercells of different shapes each had 104 Ta and 104 C sites. In each, 25 random Ta atoms were taken out. Each cell was shaken and relaxed on the learned potential PET-MAD, and PBEsol then relaxed its atoms and its cell. The disorder is frozen in, and wasn't annealed. We didn't calculate whether the crystal would hold so much, or would hold it in this form, so a real film may instead have other defects, clusters or a second phase.", "our tests": "We compared about 680 of our results with about 3 defects for each 100 sites, in PBEsol, with the dilute limit by another method and program, which they needn't match exactly. In hosts with ample carriers, about 530 defects with no spin gave a median of 0.99 times that limit, with four fifths between 0.78 and 1.22 times, and all between 0.3 and 2.5. Another 70 weak scatterers, whose limit is under 5 µΩ·cm, gave 0.8 to 2.3 times, and 34 that were run with spin 0.2 to 1.9. In semimetals and other hosts with few carriers, 46 gave 0.1 to 3.3 times. That leaves out the cases that we call unresolved and ten whose guests lay in another place, and no larger amount was compared. The functionals share these errors, so their spread is no bound on them.", "lab check": "This method narrowly passed its lab check on crystals. r²SCAN (or PBEsol, for three with moments) was off by a factor of 1.32 on average, where our limit for passing is 1.35, against the measured residual resistivities of 21 crystals with 2 to 26% of vacancies or solutes. It gave 0.6 to 1.3 times the measured value, but 3.5 times for one nitride whose perfect crystal is unstable. It put in the right order all ten pairs that differ only in amount, and whose measured values differ by over 20%. None had interstitials or exchanged atoms, and none was of NiAl, TiN, Ru, Mo, Rh or Ir.", "results": {"r²SCAN": {"the residual resistivity, in µΩ·cm": 191, "the same from each cell alone, µΩ·cm": [188, 218, 167], "the same from η of 0.2 to 0.6 eV, µΩ·cm": 194, "the same for the perfect crystal, which should give zero, µΩ·cm": 0.1, "states at the Fermi level, per eV and atom": 0.28, "the perfect crystal's states there": 0.31}, "PBEsol": {"the residual resistivity, in µΩ·cm": 182, "the same from each cell alone, µΩ·cm": [185, 203, 159], "the same from η of 0.2 to 0.6 eV, µΩ·cm": 184, "the same for the perfect crystal, which should give zero, µΩ·cm": 0.1, "states at the Fermi level, per eV and atom": 0.31, "the perfect crystal's states there": 0.32}, "LDA": {"the residual resistivity, in µΩ·cm": 183, "the same from each cell alone, µΩ·cm": [186, 203, 159], "the same from η of 0.2 to 0.6 eV, µΩ·cm": 184, "the same for the perfect crystal, which should give zero, µΩ·cm": 0.1, "states at the Fermi level, per eV and atom": 0.31, "the perfect crystal's states there": 0.32}}, "the methods' range, as % of their mean": 5, "the resistivity over the number of defects for each 100 of all the sites, µΩ·cm": {"r²SCAN": 16, "PBEsol": 15, "LDA": 15}, "each element's rough share of the states at the Fermi level within the atoms' spheres, in r²SCAN, %": {"Ta": 61, "C": 39}, "the relaxed cells, in PBEsol": {"density, g/cm³": 11.5, "the perfect crystal's density, g/cm³": 14.6, "swelling over the perfect crystal with as many sites, % by volume (unsure by 0.5 points or more)": -1.9, "the largest principal strain of any cell against the perfect crystal, at equal volumes, % (unsure by up to 2 points)": 0.8, "rms move of the atoms from their sites, Å": 0.34, "shortest and typical distance from an atom of the first element to the nearest of the second, Å": {"Ta–Ta": [2.96, 3.04], "Ta–C": [1.95, 2.11], "C–C": [1.29, 3.0]}}, "the first cell": {"vectors, Å": [[6.583, -8.843, 6.69], [-10.967, -6.608, 0.026], [4.396, -6.581, -11.089]], "atoms, Å": [["C", -2.32, -17.79, -4.45], ["C", -2.19, -8.78, -8.84], ["C", 6.55, -15.5, -2.07], ["C", 8.78, -13.2, -2.17], ["C", -0.02, -17.63, -2.18], ["C", 2.36, -11.08, -6.61], ["C", 4.49, -8.8, -6.63], ["C", -4.36, -13.21, -6.61], ["C", 0.02, -15.39, -4.37], ["C", 2.17, -13.22, -4.48], ["C", 4.83, -11.1, -4.44], ["C", -4.43, -15.22, -4.39], ["C", 2.19, -15.49, -2.22], ["C", 4.45, -14.25, -3.66], ["C", 6.57, -10.96, -2.14], ["C", -2.19, -15.39, -2.15], ["C", -4.38, -8.85, -6.61], ["C", 4.47, -15.46, 0.03], ["C", 6.58, -13.25, 0.19], ["C", -2.21, -17.64, 0.03], ["C", -2.2, -10.96, -6.73], ["C", -0.05, -8.77, -6.57], ["C", 2.2, -6.5, -6.77], ["C", -6.63, -11.0, -6.64], ["C", -2.14, -13.06, -4.38], ["C", 0.18, -11.04, -4.36], ["C", 2.25, -8.93, -4.36], ["C", 4.37, -6.57, -4.46], ["C", -4.46, -10.95, -4.29], ["C", 0.02, -13.18, -1.7], ["C", 2.31, -11.03, -2.26], ["C", 4.41, -8.83, -2.24], ["C", -4.39, -13.19, -2.18], ["C", -0.07, -15.5, 0.02], ["C", 0.57, -12.39, -0.7], ["C", 4.38, -11.08, -0.04], ["C", -4.4, -15.44, 0.06], ["C", -4.44, -6.58, -4.3], ["C", 4.37, -13.21, 2.41], ["C", 6.58, -11.03, 2.23], ["C", -2.19, -15.43, 2.28], ["C", -2.2, -8.84, -4.42], ["C", 0.05, -6.62, -4.39], ["C", 2.19, -4.32, -4.42], ["C", -6.58, -8.8, -4.5], ["C", -2.2, -10.99, -2.09], ["C", 0.01, -8.82, -2.22], ["C", 2.2, -6.61, -2.16], ["C", -6.59, -11.06, -2.25], ["C", -2.24, -13.2, 0.07], ["C", -0.02, -11.22, -0.04], ["C", 2.2, -8.88, 0.01], ["C", 4.39, -6.67, 0.01], ["C", -4.53, -11.03, 0.09], ["C", 0.05, -13.26, 2.3], ["C", 2.21, -11.12, 2.12], ["C", 4.39, -8.86, 2.24], ["C", -4.39, -13.23, 2.29], ["C", -6.64, -6.95, -2.29], ["C", -4.34, -4.55, -2.15], ["C", 4.34, -11.05, 4.49], ["C", -4.41, -15.4, 4.51], ["C", -4.41, -8.83, -2.13], ["C", -2.17, -6.65, -2.1], ["C", 0.03, -4.44, -2.18], ["C", -8.48, -8.75, -2.27], ["C", -2.2, -8.83, 0.05], ["C", 0.03, -6.65, 0.01], ["C", 2.13, -4.47, -0.11], ["C", -5.72, -10.43, 0.69], ["C", -2.16, -11.04, 2.31], ["C", 0.03, -8.85, 2.21], ["C", 2.23, -6.6, 2.24], ["C", -6.46, -10.97, 1.72], ["C", -2.23, -13.24, 4.5], ["C", 0.01, -10.92, 4.48], ["C", 2.2, -8.63, 4.37], ["C", 4.34, -6.64, 4.35], ["C", 0.01, -17.61, -6.56], ["C", -6.56, -4.3, 0.06], ["C", 6.57, -17.74, -4.31], ["C", 8.8, -15.5, -4.44], ["C", 0.0, -19.8, -4.4], ["C", -4.39, -6.66, 0.04], ["C", -2.2, -4.42, 0.05], ["C", -0.06, -2.2, 0.13], ["C", -8.85, -6.54, 0.01], ["C", -4.36, -8.81, 2.32], ["C", -2.18, -6.61, 2.25], ["C", 0.0, -4.38, 2.25], ["C", -4.35, -15.33, -8.7], ["C", 2.22, -15.4, -6.58], ["C", 4.43, -13.2, -6.72], ["C", 7.39, -11.32, -4.75], ["C", -2.19, -15.37, -6.73], ["C", 2.22, -17.6, -4.39], ["C", 4.52, -15.22, -4.51], ["C", 6.05, -11.41, -5.1], ["C", -2.2, -13.21, -8.85], ["C", 0.0, -11.0, -8.83], ["C", 2.16, -8.79, -8.86], ["C", 4.37, -6.58, -8.89], ["C", -4.4, -10.99, -8.94], ["C", 0.0, -13.23, -6.58], ["Ta", 6.66, -13.18, -6.77], ["Ta", 2.32, -19.85, -4.47], ["Ta", 4.52, -17.64, -4.44], ["Ta", -0.05, -13.19, -8.79], ["Ta", 2.11, -10.94, -8.78], ["Ta", 4.41, -8.77, -8.8], ["Ta", -0.1, -15.45, -6.55], ["Ta", 2.21, -13.2, -6.61], ["Ta", 4.38, -10.99, -6.69], ["Ta", -0.06, -17.62, -4.39], ["Ta", 2.2, -15.3, -4.32], ["Ta", 0.02, -19.84, -2.23], ["Ta", 2.21, -17.64, -2.14], ["Ta", 4.39, -15.52, -1.93], ["Ta", -4.34, -13.17, -8.89], ["Ta", -2.19, -11.01, -8.81], ["Ta", 0.02, -8.79, -8.77], ["Ta", 2.07, -6.55, -8.93], ["Ta", -4.27, -15.25, -6.53], ["Ta", -2.16, -13.02, -6.52], ["Ta", 4.29, -6.54, -6.66], ["Ta", 0.01, -13.17, -4.46], ["Ta", 2.26, -11.09, -4.45], ["Ta", 4.36, -8.67, -4.51], ["Ta", -2.29, -17.71, -2.14], ["Ta", 0.04, -15.44, -2.11], ["Ta", 4.48, -10.91, -2.23], ["Ta", 0.05, -17.67, 0.01], ["Ta", 6.52, -11.13, 0.0], ["Ta", -2.26, -8.86, -6.54], ["Ta", -0.02, -6.55, -6.55], ["Ta", 2.12, -4.4, -6.67], ["Ta", -4.28, -13.05, -4.43], ["Ta", 0.07, -8.79, -4.52], ["Ta", -4.32, -15.39, -2.33], ["Ta", -2.19, -13.18, -2.2], ["Ta", -0.05, -10.94, -2.33], ["Ta", 2.21, -8.77, -2.27], ["Ta", 4.34, -6.58, -2.23], ["Ta", -2.2, -15.39, 0.05], ["Ta", 2.27, -11.03, -0.14], ["Ta", 4.42, -8.84, 0.06], ["Ta", -2.2, -17.61, 2.25], ["Ta", 0.04, -15.4, 2.14], ["Ta", 2.21, -13.34, 2.54], ["Ta", 4.37, -11.13, 2.3], ["Ta", -6.62, -10.98, -4.45], ["Ta", -4.41, -8.8, -4.45], ["Ta", 0.01, -4.41, -4.36], ["Ta", -4.48, -10.96, -2.22], ["Ta", -2.17, -8.8, -2.31], ["Ta", 0.02, -6.64, -2.27], ["Ta", 2.26, -4.32, -2.18], ["Ta", -4.43, -13.27, 0.02], ["Ta", -2.25, -11.07, 0.1], ["Ta", 0.02, -8.88, 0.05], ["Ta", 2.22, -6.51, 0.06], ["Ta", -4.4, -15.47, 2.39], ["Ta", -2.14, -13.25, 2.34], ["Ta", 0.08, -11.16, 2.38], ["Ta", 2.22, -8.95, 2.24], ["Ta", 4.38, -6.54, 2.21], ["Ta", -2.1, -15.55, 4.54], ["Ta", 4.33, -8.92, 4.53], ["Ta", -4.49, -6.72, -2.15], ["Ta", -2.12, -4.4, -2.17], ["Ta", -4.3, -8.77, 0.05], ["Ta", -2.14, -6.58, 0.06], ["Ta", 0.09, -4.27, 0.05], ["Ta", -4.31, -11.03, 2.42], ["Ta", -2.16, -8.82, 2.3], ["Ta", 0.06, -6.51, 2.21], ["Ta", -4.53, -13.19, 4.54], ["Ta", -2.1, -11.04, 4.55], ["Ta", 0.1, -8.77, 4.38], ["Ta", -4.48, -4.47, -0.04], ["Ta", -2.28, -2.22, -0.09], ["Ta", -0.02, -0.04, -0.02], ["Ta", -6.67, -8.79, 2.33]]}, "notes_on_the_results": {"doubts": ["Up to 12 of a cell's light atoms ended within 1.6 Å of another, and so are bonded to each other."]}, "run_times": ["relaxations with the learned potential PET-MAD, and not DFT, 4 runs (183 to 208 atoms): 41 to 104 s each on 4 vCPUs (AMD EPYC, Intel Xeon).", "PBEsol relaxation, in VASP, 6 runs (183 to 208 atoms): 468 to 3,416 s each on 32 vCPUs (AMD EPYC, Intel Xeon).", "r²SCAN single point with optical matrix elements, in VASP, 6 runs (183 to 208 atoms): 1,004 to 1,729 s each on 32 vCPUs (AMD EPYC, Intel Xeon).", "PBEsol single point with optical matrix elements, in VASP, 6 runs (183 to 208 atoms): 726 to 1,044 s each on 32 vCPUs (AMD EPYC, Intel Xeon).", "LDA single point with optical matrix elements, in VASP, 6 runs (183 to 208 atoms): 655 to 1,295 s each on 32 vCPUs (AMD EPYC, Intel Xeon)."]}